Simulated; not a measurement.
{"formula": "KPt2Te3", "space_group": "R-3m", "property": "electric field gradients and quadrupole couplings", "method": {"name": "r²SCAN+rVV10", "program": "dft", "known_error": "In our tests on 74 crystals, 83 quadrupole couplings of various elements lay typically 10% from the measured ones, and within 25% four times in five, though small ones can be far off."}, "notes": ["The gradients are for atoms at rest. Vzz is the tensor's principal value of largest size. A coupling is the size of eQVzz/h, for the isotope's tabulated quadrupole moment Q (Stone, IAEA, INDC(NDS)-0833, 2021). A site's number counts its element's sites in the structure's order.", "Spin–orbit coupling is left out, which can move the gradients at and beside Pt and Te. In our tests it moved some heavy elements' by next to nothing, and Bi's in Bi₂Se₃ by over half.", "The remaining notes are on the crystal's structure and ground state.", "Without spin–orbit coupling, a narrow gap in r²SCAN+rVV10 of a compound of Sb, Te, Hg or Tl can be too wide as well as too narrow.", "With spin–orbit coupling a gap in r²SCAN+rVV10 is usually too narrow, so it needn't be nearer the real one than the gap without."], "caution": "Some of these results are doubtful; see the notes after them.", "values": {"sites": {"K": {"Vzz_1e21_V_per_m2": -1.17, "asymmetry": 0.0, "Vzz_axis": "along c", "isotope": "39K", "quadrupole_coupling_size_MHz": 1.71, "highest_NQR_line_MHz": 0.856}, "Pt1": {"Vzz_1e21_V_per_m2": null}, "Pt2": {"Vzz_1e21_V_per_m2": null}, "Te": {"Vzz_1e21_V_per_m2": -15.4, "asymmetry": 0.17}}}, "structure": {"cell": {"a": 7.935, "c": 19.353}, "sites": [["K", "6c", 0, 0, 0.2104], ["Pt", "3a", 0, 0, 0], ["Pt", "9e", 0.5, 0, 0], ["Te", "18h", 0.1624, 0.8376, 0.5984]], "relaxed_in": "r²SCAN+rVV10", "starting_structure": "a calculated one, made by putting other elements into a structure from the Materials Project or the Crystallography Open Database and relaxing it with the learned potential PET-OMat"}, "ground_state": {"method": "r²SCAN+rVV10", "program": "dft", "energy_above_hull_meV_per_atom": 0, "magnetic_order": "none"}, "notes_on_the_results": {"notes": ["In 10²¹ V/m², Vzz comes out as +7.47 (asymmetry 0.00) at Pt1 and +20.0 (asymmetry 0.32) at Pt2. That isn't given as a value, since it's what is left of large parts that cancel, on which our codes have disagreed."]}, "run_times": {"this_property": ["r²SCAN+rVV10 single point with electric field gradients (12 atoms, 5×5×5 k-mesh): 67 s on 4 vCPUs (Intel Xeon)."]}}